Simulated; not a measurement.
{"material": "TiRe on O-terminated diamond(111)", "family": "contacts to diamond", "design": {"semiconductor": "diamond", "face": "(111)", "contact": "TiRe", "termination": "O"}, "name": "TiRe on O-terminated diamond(111)", "semiconductor": "diamond", "semiconductor_face": "(111)", "contact": "TiRe", "contact_structure": "relaxed from COD 1523516", "contact_space_group": "Pm-3m", "spin": "none, so any magnetic order is left out", "terminating_element": "O", "segregated_element": null, "method": "Periodic cells of alternating semiconductor and contact, each with two interfaces and its own orientation of the contact, which takes the strain. The learned potential PET-MAD chose each cell's endings and arrangement. Our DFT code then relaxed all but the semiconductor's middle in r²SCAN (PAW, 480 eV). A barrier joins r²SCAN's Fermi level to the bulk's HSE06 band edges through the electrostatic potential in that middle, with spin–orbit coupling in the valence edge. It and the interface energy are means of the cell's two interfaces. The interface energy is against the bulk semiconductor and the strained contact, whose strain energy is the learned potential's, at the chemical potentials given, which are in the middle of any range that is left free, and against the pure element for any added atoms. That with no reservoir has each cell at the potentials that favour it least, of those that the two crystals allow. A relaxation has settled once its forces are under 0.12 eV/Å and the next step promises under 0.03 eV, or once they are under 0.35 eV/Å and two steps have gained under 0.03 eV.", "check_against_measurements": {"summary": "This method failed its comparison with measurements on such contacts. Against published hole barriers of 38 contacts on bare or terminated diamond, it was 0.62 eV off (root mean square), and 0.31 eV too high on average. The difference between two contacts or terminations was 0.66 eV off, which ties with the 0.67 eV of predicting none. Compounds and interface energies are unchecked. That comparison came before terminated faces were made to keep their order, and a rerun of most of those cases was no better. The calculated gap is 5.30 eV, against a measured 5.47 (as quoted by Baumann and Nemanich, Journal of Applied Physics 83, 2072, 1998). So these values are this method's, and aren't known to be a real contact's.", "properties": {}}, "notes": ["the interface energy includes the added atoms' binding, against their own gas or crystal, so it can be negative", "every interface is clean and at 0 K; the search lets the outer 3 to 4 Å of each crystal mix, which for a reactive metal can take up most or all of the contact, as that may be only 11 Å thick", "the search is short and can miss the lowest arrangement, and the barriers have no image lowering or band bending", "the k-mesh is shifted to leave out the zone's centre, so states at a band's very edge aren't sampled; a negative barrier means that the Fermi level lies in the band, and its size is rough", "VASP supplied the band edges' small steps from the k-mesh to the true extrema, and the spin–orbit shift", "each face has one terminating atom for each of its outer atoms, and the search favoured arrangements that keep that layer on it under the contact"], "electron_barrier_eV": 3.73, "hole_barrier_eV": 1.56, "hse06_band_gap_eV": 5.3, "interface_energy_J_per_m2": -6.07, "interface_energy_with_no_reservoir_J_per_m2": -5.7, "values_are": "means over the cells", "cells_without_a_result": 0, "barrier_standard_error_eV": 0.37, "barrier_standard_error_is": "from the 0.52 eV by which such a contact's cells usually scatter", "chemical_potentials_against_the_elements_eV": {"C": 0.0, "Ti": -0.44, "Re": -0.44}, "cells": [{"contact_face": "(100)", "contact_strains_percent": [-0.6, -4.4], "area_angstrom2": 27.4, "formula": "C110O10Re12Ti15", "electron_barrier_eV": 3.77, "hole_barrier_eV": 1.53, "interface_energy_J_per_m2": -6.2, "k_mesh": [6, 4, 1], "largest_force_eV_per_angstrom": 0.259, "relaxation_settled": true, "thickest_mixed_layer_angstrom": 0.0, "contact_atoms": 27, "contact_atoms_over_3.6_angstrom_from_the_semiconductors": 21, "structure_from_the_learned_potential": {"lattice_angstrom": [[0.0, 4.361, 0.0], [-6.294, -2.18, 0.0], [2.885, -0.731, 39.591]], "species": ["Ti", "Ti", "Ti", "Re", "Re", "Re", "Ti", "Ti", "Ti", "O", "O", "O", "O", "O", "C", "C", "C", "C", "C", "C", "C", "C", "C", "C", "C", "C", "C", "C", "C", "C", "C", "C", "C", "C", "C", "C", "C", "C", "C", "C", "C", "C", "C", "C", "C", "C", "C", "C", "C", "C", "C", "C", "C", "C", "C", "C", "C", "C", "C", "C", "C", "C", "C", "C", "C", "C", "C", "C", "C", "C", "C", "C", "C", "C", "C", "C", "C", "C", "C", "C", "C", "C", "C", "C", "C", "C", "C", "C", "C", "C", "C", "C", "C", "C", "C", "C", "C", "C", "C", "C", "C", "C", "C", "C", "C", "C", "C", "C", "C", "C", "C", "C", "C", "C", "C", "C", "C", "C", "C", "C", "C", "C", "C", "C", "O", "O", "O", "O", "O", "Ti", "Ti", "Ti", "Re", "Re", "Re", "Ti", "Ti", "Ti", "Re", "Re", "Re", "Ti", "Ti", "Ti", "Re", "Re", "Re"], "cartesian_positions_angstrom": [[-3.739, -1.102, -16.599], [-5.839, 1.054, -16.598], [-1.637, 1.052, -16.598], [-5.821, -1.15, -15.026], [-1.661, 3.205, -15.025], [-3.735, 1.119, -15.021], [-5.906, 0.978, -13.272], [-1.563, 0.961, -13.261], [-3.748, -0.959, -13.206], [-0.051, 0.054, -11.941], [-1.195, 2.234, -11.938], [-4.984, -0.026, -11.92], [-2.541, -0.021, -11.922], [-3.772, 2.132, -11.897], [-0.006, 0.003, -10.543], [-1.24, 2.185, -10.54], [-5.022, -0.009, -10.525], [-2.516, -0.009, -10.528], [-3.768, 2.167, -10.516], [-6.286, 0.725, -10.017], [-1.253, 0.722, -10.015], [-2.506, 2.903, -10.006], [-5.031, -1.46, -10.008], [-3.767, 0.718, -9.997], [-6.284, 0.728, -8.475], [-1.252, 0.732, -8.472], [-2.506, 2.908, -8.466], [-3.771, 0.722, -8.463], [-5.031, -1.457, -8.466], [-1.246, 3.636, -7.953], [-3.769, -0.731, -7.952], [-2.51, 1.453, -7.952], [-6.286, -0.726, -7.955], [-5.029, 1.451, -7.951], [-3.769, -0.728, -6.413], [-2.51, 1.458, -6.413], [0.007, 1.458, -6.416], [-1.251, 3.638, -6.412], [-5.027, 1.455, -6.416], [-5.027, 0.003, -5.904], [0.011, 4.364, -5.905], [-1.249, 2.184, -5.898], [-2.51, 0.002, -5.903], [-3.772, 2.18, -5.901], [-5.028, 0.0, -4.366], [0.005, 0.002, -4.363], [-3.77, 2.181, -4.366], [-2.514, -0.001, -4.365], [-1.252, 2.182, -4.362], [-5.026, -1.452, -3.85], [-2.511, 2.906, -3.853], [-3.77, 0.728, -3.851], [0.007, 2.906, -3.852], [-1.257, 0.729, -3.853], [-5.036, -1.454, -2.313], [-2.518, 2.907, -2.313], [-3.777, 0.727, -2.313], [0.0, 2.907, -2.313], [-1.259, 0.727, -2.313], [-3.777, -0.727, -1.799], [-1.259, 3.634, -1.799], [-2.518, 1.454, -1.799], [-5.036, 1.454, -1.799], [0.0, 1.454, -1.799], [-3.777, -0.727, -0.257], [-1.259, 3.634, -0.257], [-2.518, 1.454, -0.257], [-5.036, 1.454, -0.257], [0.0, 1.454, -0.257], [-2.518, 0.0, 0.257], [0.0, 4.361, 0.257], [-1.259, 2.18, 0.257], [-3.777, 2.18, 0.257], [-5.036, 0.0, 0.257], [-2.518, 0.0, 1.799], [0.0, 4.361, 1.799], [-1.259, 2.18, 1.799], [-3.777, 2.18, 1.799], [-5.036, 0.0, 1.799], [-1.259, 0.727, 2.313], [-5.036, -1.454, 2.313], [0.0, 2.907, 2.313], [-2.518, 2.907, 2.313], [-3.777, 0.727, 2.313], [-1.258, 0.725, 3.851], [-5.037, -1.455, 3.851], [0.002, 2.908, 3.851], [-2.522, 2.905, 3.853], [-3.778, 0.727, 3.853], [-1.259, 3.631, 4.363], [-5.035, 1.454, 4.368], [-2.516, 1.45, 4.367], [-6.294, -0.727, 4.366], [-3.78, -0.727, 4.37], [-5.04, 1.455, 5.906], [-1.261, 3.63, 5.901], [-6.299, -0.725, 5.903], [-2.52, 1.452, 5.904], [-3.78, -0.723, 5.909], [-2.517, -0.0, 6.418], [-3.78, 2.181, 6.415], [-0.006, 4.362, 6.42], [-1.262, 2.179, 6.419], [-5.042, 0.001, 6.417], [-2.519, -0.003, 7.958], [-3.782, 2.18, 7.954], [-1.26, 2.181, 7.958], [-0.009, 0.002, 7.959], [-5.044, 0.001, 7.958], [-5.042, -1.455, 8.468], [-1.264, 0.729, 8.474], [-0.007, 2.911, 8.479], [-3.777, 0.725, 8.477], [-2.523, 2.903, 8.473], [-1.268, 0.727, 10.011], [-5.041, -1.461, 10.005], [-0.012, 2.907, 10.022], [-2.522, 2.906, 10.009], [-3.775, 0.724, 10.025], [-3.787, -0.739, 10.531], [-5.04, 1.44, 10.533], [-6.295, -0.735, 10.531], [-2.508, 1.467, 10.546], [-1.281, 3.643, 10.544], [-5.029, 1.404, 11.915], [-3.814, -0.754, 11.927], [-6.258, -0.749, 11.926], [-2.461, 1.51, 11.94], [-1.322, 3.687, 11.938], [-5.044, -1.681, 13.218], [-0.928, 2.423, 13.265], [-2.876, 0.249, 13.27], [-5.051, 0.396, 15.03], [-0.834, 0.303, 15.029], [-2.97, 2.487, 15.029], [-0.857, 2.507, 16.604], [-2.95, 0.327, 16.603], [-5.051, 2.534, 16.606], [-2.953, 2.512, 18.199], [-0.856, 0.332, 18.2], [-5.051, 0.335, 18.195], [-2.953, 0.333, 19.799], [-0.854, 2.514, 19.799], [-5.051, 2.514, 19.799], [-2.953, 2.51, 21.397], [-0.855, 0.333, 21.4], [-5.051, 0.329, 21.396]]}, "structure_relaxed_in_r2scan": {"lattice_angstrom": [[0.0, 4.361, 0.0], [-6.294, -2.18, 0.0], [2.905, -0.72, 39.573]], "species": ["Ti", "Ti", "Ti", "Re", "Re", "Re", "Ti", "Ti", "Ti", "O", "O", "O", "O", "O", "C", "C", "C", "C", "C", "C", "C", "C", "C", "C", "C", "C", "C", "C", "C", "C", "C", "C", "C", "C", "C", "C", "C", "C", "C", "C", "C", "C", "C", "C", "C", "C", "C", "C", "C", "C", "C", "C", "C", "C", "C", "C", "C", "C", "C", "C", "C", "C", "C", "C", "C", "C", "C", "C", "C", "C", "C", "C", "C", "C", "C", "C", "C", "C", "C", "C", "C", "C", "C", "C", "C", "C", "C", "C", "C", "C", "C", "C", "C", "C", "C", "C", "C", "C", "C", "C", "C", "C", "C", "C", "C", "C", "C", "C", "C", "C", "C", "C", "C", "C", "C", "C", "C", "C", "C", "C", "C", "C", "C", "C", "O", "O", "O", "O", "O", "Ti", "Ti", "Ti", "Re", "Re", "Re", "Ti", "Ti", "Ti", "Re", "Re", "Re", "Ti", "Ti", "Ti", "Re", "Re", "Re"], "cartesian_positions_angstrom": [[-3.767, -1.119, -16.614], [-5.866, 1.033, -16.595], [-1.664, 1.039, -16.592], [-5.82, -1.171, -15.03], [-1.711, 3.195, -15.035], [-3.772, 1.107, -15.014], [-5.982, 0.952, -13.288], [-1.571, 0.958, -13.302], [-3.773, -0.929, -13.163], [-0.052, 0.048, -11.946], [-1.198, 2.227, -11.947], [-4.998, -0.013, -11.922], [-2.546, -0.014, -11.927], [-3.772, 2.127, -11.901], [-0.008, 0.003, -10.553], [-1.242, 2.183, -10.552], [-5.026, -0.003, -10.528], [-2.524, -0.003, -10.535], [-3.771, 2.173, -10.528], [-6.29, 0.728, -10.027], [-1.26, 0.724, -10.032], [-2.511, 2.907, -10.02], [-5.033, -1.457, -10.019], [-3.773, 0.724, -10.007], [-6.292, 0.73, -8.482], [-1.254, 0.731, -8.484], [-2.514, 2.908, -8.479], [-3.776, 0.73, -8.473], [-5.032, -1.453, -8.478], [-1.258, 3.636, -7.966], [-3.773, -0.722, -7.961], [-2.513, 1.455, -7.963], [-6.288, -0.724, -7.966], [-5.037, 1.456, -7.963], [-3.778, -0.72, -6.421], [-2.514, 1.46, -6.421], [0.004, 1.46, -6.423], [-1.255, 3.637, -6.422], [-5.032, 1.461, -6.424], [-5.035, 0.009, -5.908], [0.003, 4.366, -5.909], [-1.254, 2.184, -5.908], [-2.515, 0.005, -5.912], [-3.774, 2.188, -5.909], [-5.038, 0.005, -4.368], [0.002, 0.007, -4.366], [-3.773, 2.181, -4.368], [-2.514, 0.003, -4.37], [-1.258, 2.186, -4.367], [-5.03, -1.448, -3.854], [-2.517, 2.911, -3.853], [-3.775, 0.727, -3.855], [-0.001, 2.914, -3.853], [-1.258, 0.733, -3.853], [-5.036, -1.454, -2.313], [-2.518, 2.907, -2.313], [-3.777, 0.727, -2.313], [0.0, 2.907, -2.313], [-1.259, 0.727, -2.313], [-3.777, -0.727, -1.799], [-1.259, 3.634, -1.799], [-2.518, 1.454, -1.799], [-5.036, 1.454, -1.799], [0.0, 1.454, -1.799], [-3.777, -0.727, -0.257], [-1.259, 3.634, -0.257], [-2.518, 1.454, -0.257], [-5.036, 1.454, -0.257], [0.0, 1.454, -0.257], [-2.518, 0.0, 0.257], [0.0, 4.361, 0.257], [-1.259, 2.18, 0.257], [-3.777, 2.18, 0.257], [-5.036, 0.0, 0.257], [-2.518, 0.0, 1.799], [0.0, 4.361, 1.799], [-1.259, 2.18, 1.799], [-3.777, 2.18, 1.799], [-5.036, 0.0, 1.799], [-1.259, 0.727, 2.313], [-5.036, -1.454, 2.313], [0.0, 2.907, 2.313], [-2.518, 2.907, 2.313], [-3.777, 0.727, 2.313], [-1.259, 0.726, 3.853], [-5.037, -1.452, 3.854], [0.004, 2.91, 3.855], [-2.522, 2.907, 3.854], [-3.775, 0.726, 3.854], [-1.26, 3.633, 4.364], [-5.031, 1.456, 4.37], [-2.516, 1.454, 4.368], [-6.296, -0.725, 4.366], [-3.779, -0.726, 4.371], [-5.034, 1.456, 5.912], [-1.258, 3.638, 5.907], [-6.294, -0.728, 5.909], [-2.516, 1.458, 5.909], [-3.782, -0.722, 5.913], [-2.518, 0.002, 6.419], [-3.775, 2.184, 6.423], [0.001, 4.361, 6.426], [-1.256, 2.185, 6.421], [-5.041, 0.004, 6.428], [-2.516, 0.006, 7.962], [-3.771, 2.186, 7.965], [-1.257, 2.184, 7.962], [-0.003, 0.003, 7.967], [-5.037, -0.001, 7.972], [-5.034, -1.456, 8.478], [-1.259, 0.733, 8.481], [-0.003, 2.912, 8.482], [-3.773, 0.731, 8.48], [-2.512, 2.914, 8.478], [-1.256, 0.728, 10.023], [-5.031, -1.449, 10.012], [0.001, 2.911, 10.025], [-2.516, 2.91, 10.02], [-3.774, 0.728, 10.025], [-3.778, -0.728, 10.534], [-5.032, 1.455, 10.532], [-6.286, -0.728, 10.529], [-2.503, 1.463, 10.546], [-1.27, 3.642, 10.547], [-5.025, 1.411, 11.905], [-3.808, -0.744, 11.926], [-6.258, -0.741, 11.923], [-2.452, 1.504, 11.94], [-1.311, 3.689, 11.94], [-5.038, -1.66, 13.19], [-0.96, 2.404, 13.268], [-2.861, 0.241, 13.292], [-5.056, 0.381, 15.014], [-0.814, 0.296, 15.027], [-2.987, 2.476, 15.03], [-0.859, 2.495, 16.592], [-2.951, 0.318, 16.591], [-5.052, 2.52, 16.604], [-2.954, 2.505, 18.186], [-0.862, 0.319, 18.186], [-5.054, 0.32, 18.19], [-2.959, 0.325, 19.786], [-0.86, 2.5, 19.787], [-5.055, 2.5, 19.78], [-2.962, 2.506, 21.38], [-0.858, 0.322, 21.379], [-5.054, 0.322, 21.386]]}}, {"contact_face": "(100)", "contact_strains_percent": [3.3, -0.6], "area_angstrom2": 49.4, "formula": "C198O18Re20Ti25", "electron_barrier_eV": 3.7, "hole_barrier_eV": 1.6, "interface_energy_J_per_m2": -5.93, "k_mesh": [6, 2, 1], "largest_force_eV_per_angstrom": 0.307, "relaxation_settled": true, "thickest_mixed_layer_angstrom": 0.0, "contact_atoms": 45, "contact_atoms_over_3.6_angstrom_from_the_semiconductors": 35, "structure_from_the_learned_potential": {"lattice_angstrom": [[0.0, 4.361, 0.0], [-11.33, -2.18, 0.0], [3.547, 1.446, 38.987]], "species": ["Ti", "Ti", "Ti", "Ti", "Ti", "Re", "Re", "Re", "Re", "Re", "Ti", "Ti", "Ti", "Ti", "Ti", "O", "O", "O", "O", "O", "O", "O", "O", "O", "C", "C", "C", "C", "C", "C", "C", "C", "C", "C", "C", "C", "C", "C", "C", "C", "C", "C", "C", "C", "C", "C", "C", "C", "C", "C", "C", "C", "C", "C", "C", "C", "C", "C", "C", "C", "C", "C", "C", "C", "C", "C", "C", "C", "C", "C", "C", "C", "C", "C", "C", "C", "C", "C", "C", "C", "C", "C", "C", "C", "C", "C", "C", "C", "C", "C", "C", "C", "C", "C", "C", "C", "C", "C", "C", "C", "C", "C", "C", "C", "C", "C", "C", "C", "C", "C", "C", "C", "C", "C", "C", "C", "C", "C", "C", "C", "C", "C", "C", "C", "C", "C", "C", "C", "C", "C", "C", "C", "C", "C", "C", "C", "C", "C", "C", "C", "C", "C", "C", "C", "C", "C", "C", "C", "C", "C", "C", "C", "C", "C", "C", "C", "C", "C", "C", "C", "C", "C", "C", "C", "C", "C", "C", "C", "C", "C", "C", "C", "C", "C", "C", "C", "C", "C", "C", "C", "C", "C", "C", "C", "C", "C", "C", "C", "C", "C", "C", "C", "C", "C", "C", "C", "C", "C", "C", "C", "C", "C", "C", "C", "C", "C", "C", "C", "C", "C", "C", "C", "C", "C", "C", "C", "C", "C", "C", "C", "C", "C", "O", "O", "O", "O", "O", "O", "O", "O", "O", "Ti", "Ti", "Ti", "Ti", "Ti", "Re", "Re", "Re", "Re", "Re", "Ti", "Ti", "Ti", "Ti", "Ti", "Re", "Re", "Re", "Re", "Re", "Ti", "Ti", "Ti", "Ti", "Ti", "Re", "Re", "Re", "Re", "Re"], "cartesian_positions_angstrom": [[-8.306, 1.068, -16.454], [-10.574, -1.113, -16.45], [-1.515, 3.278, -16.41], [-6.039, -1.083, -16.415], [-3.778, 1.056, -16.394], [-8.313, -1.138, -14.972], [-10.568, 1.043, -14.971], [-6.063, 1.15, -14.939], [-1.488, 1.15, -14.938], [-3.777, 3.172, -14.918], [-10.461, -1.192, -13.263], [-8.418, 0.99, -13.264], [-6.166, -0.938, -13.2], [-1.386, 3.42, -13.2], [-3.773, 0.915, -13.191], [-9.993, 0.064, -11.954], [-8.886, 2.246, -11.953], [-5.015, 0.004, -11.939], [-7.493, -0.028, -11.942], [-2.534, 0.004, -11.939], [-0.066, 4.34, -11.94], [-3.774, 2.203, -11.91], [-6.326, 2.147, -11.911], [-1.227, 2.14, -11.916], [-10.052, 0.016, -10.554], [-8.83, 2.197, -10.553], [-0.015, 4.36, -10.543], [-7.538, -0.002, -10.544], [-5.027, 0.003, -10.534], [-2.52, 0.004, -10.533], [-3.776, 2.187, -10.525], [-6.301, 2.177, -10.53], [-1.249, 2.176, -10.535], [-10.079, -1.445, -10.033], [-8.804, 0.734, -10.032], [-7.559, 2.911, -10.022], [-11.322, 0.732, -10.023], [-3.775, 0.728, -10.012], [-5.038, 2.909, -10.013], [-6.291, 0.728, -10.013], [-1.259, 0.731, -10.009], [-2.513, 2.908, -10.012], [-10.072, -1.449, -8.488], [-7.561, 2.908, -8.484], [-8.81, 0.732, -8.487], [-5.036, 2.914, -8.477], [-3.776, 0.729, -8.474], [-6.292, 0.726, -8.477], [-11.325, 0.729, -8.485], [-1.254, 0.729, -8.476], [-2.511, 2.908, -8.474], [-8.814, -0.722, -7.966], [-7.554, 1.456, -7.964], [-10.071, 1.458, -7.968], [-2.514, 1.452, -7.958], [0.005, 1.46, -7.964], [-1.253, 3.638, -7.961], [-5.036, 1.458, -7.958], [-6.3, -0.729, -7.961], [-3.773, 3.634, -7.961], [-8.812, -0.722, -6.424], [-7.553, 1.455, -6.422], [-2.52, 1.457, -6.419], [-10.067, 1.456, -6.425], [-11.328, -0.725, -6.424], [-5.034, 1.457, -6.418], [-1.257, 3.635, -6.421], [-3.776, 3.633, -6.421], [-6.295, -0.729, -6.421], [-3.777, 2.181, -5.906], [-11.327, 2.183, -5.914], [-10.071, 0.002, -5.913], [-8.811, 2.185, -5.912], [-5.035, 0.001, -5.909], [-2.518, 0.002, -5.911], [-6.295, 2.18, -5.908], [-7.552, 0.002, -5.909], [-1.258, 2.181, -5.912], [-3.776, 2.182, -4.365], [-11.328, -2.176, -4.372], [-5.036, 0.004, -4.363], [-2.512, 0.002, -4.367], [-10.07, 0.003, -4.368], [-8.814, 2.183, -4.368], [-7.554, 0.0, -4.365], [-6.298, 2.182, -4.364], [-1.256, 2.182, -4.366], [-5.036, 2.909, -3.854], [-2.517, 2.909, -3.853], [-3.772, 0.727, -3.855], [0.003, 2.914, -3.854], [-1.255, 0.728, -3.852], [-8.811, 0.729, -3.854], [-10.071, -1.451, -3.855], [-6.296, 0.729, -3.852], [-7.556, -1.453, -3.852], [-5.036, 2.907, -2.313], [-2.518, 2.907, -2.313], [-3.777, 0.727, -2.313], [0.0, 2.907, -2.313], [-1.259, 0.727, -2.313], [-8.812, 0.727, -2.313], [-10.071, -1.454, -2.313], [-6.294, 0.727, -2.313], [-7.553, -1.454, -2.313], [-3.777, -0.727, -1.799], [-1.259, 3.634, -1.799], [-2.518, 1.454, -1.799], [-10.071, 1.454, -1.799], [0.0, 1.454, -1.799], [-7.553, 1.454, -1.799], [-8.812, -0.727, -1.799], [-5.036, 1.454, -1.799], [-6.294, -0.727, -1.799], [-3.777, -0.727, -0.257], [-1.259, 3.634, -0.257], [-2.518, 1.454, -0.257], [-10.071, 1.454, -0.257], [0.0, 1.454, -0.257], [-7.553, 1.454, -0.257], [-8.812, -0.727, -0.257], [-5.036, 1.454, -0.257], [-6.294, -0.727, -0.257], [-2.518, 0.0, 0.257], [0.0, 4.361, 0.257], [-1.259, 2.18, 0.257], [-8.812, 2.18, 0.257], [-10.071, 0.0, 0.257], [-6.294, 2.18, 0.257], [-7.553, 0.0, 0.257], [-3.777, 2.18, 0.257], [-5.036, 0.0, 0.257], [-2.518, 0.0, 1.799], [0.0, 4.361, 1.799], [-1.259, 2.18, 1.799], [-8.812, 2.18, 1.799], [-10.071, 0.0, 1.799], [-6.294, 2.18, 1.799], [-7.553, 0.0, 1.799], [-3.777, 2.18, 1.799], [-5.036, 0.0, 1.799], [-1.259, 0.727, 2.313], [-10.071, -1.454, 2.313], [0.0, 2.907, 2.313], [-7.553, -1.454, 2.313], [-8.812, 0.727, 2.313], [-5.036, 2.907, 2.313], [-6.294, 0.727, 2.313], [-2.518, 2.907, 2.313], [-3.777, 0.727, 2.313], [-1.259, 0.729, 3.852], [-10.071, -1.452, 3.855], [0.0, 2.907, 3.854], [-7.554, -1.453, 3.853], [-8.812, 0.728, 3.855], [-5.036, 2.909, 3.851], [-6.295, 0.727, 3.856], [-2.518, 2.908, 3.854], [-3.777, 0.726, 3.854], [-3.779, 3.634, 4.364], [-1.258, 3.636, 4.362], [-2.518, 1.454, 4.362], [-0.001, 1.454, 4.363], [-5.036, 1.456, 4.362], [-8.811, -0.726, 4.364], [-7.554, 1.456, 4.364], [-6.295, -0.728, 4.362], [-10.071, 1.455, 4.36], [-3.778, -0.726, 5.907], [-1.255, 3.635, 5.906], [-11.331, -0.727, 5.905], [-2.52, 1.45, 5.904], [-8.808, -0.724, 5.909], [-5.034, 1.455, 5.908], [-7.556, 1.459, 5.907], [-6.297, -0.73, 5.905], [-10.069, 1.451, 5.904], [-3.774, 2.181, 6.415], [-2.517, -0.003, 6.411], [-11.323, -2.179, 6.418], [-5.041, -0.0, 6.415], [-6.295, 2.178, 6.417], [-8.814, 2.184, 6.415], [-1.262, 2.181, 6.411], [-10.071, -0.002, 6.415], [-7.55, 0.006, 6.414], [-2.519, -0.002, 7.95], [-3.781, 2.181, 7.954], [-11.331, 2.181, 7.958], [-1.255, 2.184, 7.951], [-5.033, 0.002, 7.957], [-10.071, -0.001, 7.958], [-6.292, 2.176, 7.958], [-8.81, 2.186, 7.957], [-7.555, 0.005, 7.955], [-2.518, 2.907, 8.467], [-1.26, 0.727, 8.468], [-3.775, 0.727, 8.47], [-5.035, 2.908, 8.47], [0.001, 2.908, 8.473], [-10.066, -1.454, 8.473], [-6.297, 0.724, 8.474], [-8.817, 0.73, 8.47], [-7.547, 2.912, 8.469], [-2.514, 2.907, 9.998], [-3.777, 0.724, 10.004], [-1.258, 0.727, 10.004], [-5.026, 2.904, 10.01], [-0.003, 2.904, 10.008], [-8.82, 0.732, 10.01], [-7.55, -1.446, 10.009], [-10.068, -1.45, 10.016], [-6.298, 0.73, 10.016], [-2.518, 1.461, 10.514], [-5.04, 1.444, 10.529], [-11.326, -0.731, 10.523], [-3.764, 3.632, 10.524], [-1.259, 3.635, 10.519], [-6.275, -0.733, 10.531], [-8.799, -0.714, 10.534], [-10.087, 1.452, 10.529], [-7.57, 1.469, 10.539], [-2.52, 1.474, 11.894], [-5.064, 1.405, 11.912], [-11.31, -0.767, 11.905], [-8.736, -0.671, 11.929], [-3.755, 3.634, 11.927], [-6.22, -0.758, 11.929], [-10.136, 1.427, 11.926], [-1.275, 3.633, 11.924], [-7.626, 1.512, 11.936], [-2.508, 0.19, 13.173], [-0.12, 2.692, 13.191], [-4.887, 2.688, 13.196], [-9.171, 2.428, 13.237], [-7.123, 0.272, 13.255], [-2.499, 2.449, 14.907], [-0.212, 0.426, 14.926], [-4.787, 0.42, 14.931], [-9.291, 0.31, 14.953], [-7.036, 2.499, 14.959], [-2.497, 0.328, 16.384], [-0.236, 2.55, 16.403], [-4.761, 2.549, 16.403], [-9.301, 2.516, 16.439], [-7.032, 0.339, 16.443], [-7.031, 2.527, 17.973], [-4.753, 0.347, 17.947], [-0.241, 0.347, 17.95], [-9.308, 0.347, 17.974], [-2.493, 2.526, 17.936], [-7.032, 0.348, 19.49], [-4.752, 2.526, 19.474], [-0.24, 2.526, 19.497], [-9.311, 2.527, 19.504], [-2.49, 0.346, 19.48], [-7.032, 2.525, 21.006], [-4.753, 0.344, 21.002], [-0.237, 0.342, 21.043], [-9.308, 0.345, 21.032], [-2.488, 2.526, 21.025]]}, "structure_relaxed_in_r2scan": {"lattice_angstrom": [[0.0, 4.361, 0.0], [-11.33, -2.18, 0.0], [3.543, 1.455, 38.905]], "species": ["Ti", "Ti", "Ti", "Ti", "Ti", "Re", "Re", "Re", "Re", "Re", "Ti", "Ti", "Ti", "Ti", "Ti", "O", "O", "O", "O", "O", "O", "O", "O", "O", "C", "C", "C", "C", "C", "C", "C", "C", "C", "C", "C", "C", "C", "C", "C", "C", "C", "C", "C", "C", "C", "C", "C", "C", "C", "C", "C", "C", "C", "C", "C", "C", "C", "C", "C", "C", "C", "C", "C", "C", "C", "C", "C", "C", "C", "C", "C", "C", "C", "C", "C", "C", "C", "C", "C", "C", "C", "C", "C", "C", "C", "C", "C", "C", "C", "C", "C", "C", "C", "C", "C", "C", "C", "C", "C", "C", "C", "C", "C", "C", "C", "C", "C", "C", "C", "C", "C", "C", "C", "C", "C", "C", "C", "C", "C", "C", "C", "C", "C", "C", "C", "C", "C", "C", "C", "C", "C", "C", "C", "C", "C", "C", "C", "C", "C", "C", "C", "C", "C", "C", "C", "C", "C", "C", "C", "C", "C", "C", "C", "C", "C", "C", "C", "C", "C", "C", "C", "C", "C", "C", "C", "C", "C", "C", "C", "C", "C", "C", "C", "C", "C", "C", "C", "C", "C", "C", "C", "C", "C", "C", "C", "C", "C", "C", "C", "C", "C", "C", "C", "C", "C", "C", "C", "C", "C", "C", "C", "C", "C", "C", "C", "C", "C", "C", "C", "C", "C", "C", "C", "C", "C", "C", "C", "C", "C", "C", "C", "C", "O", "O", "O", "O", "O", "O", "O", "O", "O", "Ti", "Ti", "Ti", "Ti", "Ti", "Re", "Re", "Re", "Re", "Re", "Ti", "Ti", "Ti", "Ti", "Ti", "Re", "Re", "Re", "Re", "Re", "Ti", "Ti", "Ti", "Ti", "Ti", "Re", "Re", "Re", "Re", "Re"], "cartesian_positions_angstrom": [[-8.304, 1.043, -16.425], [-10.574, -1.138, -16.419], [-1.524, 3.255, -16.37], [-6.033, -1.103, -16.378], [-3.778, 1.03, -16.354], [-8.297, -1.177, -14.941], [-10.584, 1.008, -14.939], [-6.084, 1.157, -14.893], [-1.471, 1.15, -14.892], [-3.78, 3.143, -14.868], [-10.4, -1.23, -13.282], [-8.496, 0.949, -13.287], [-6.2, -0.899, -13.165], [-1.353, 3.455, -13.166], [-3.773, 0.919, -13.21], [-9.999, 0.051, -11.948], [-8.875, 2.238, -11.954], [-5.01, 0.004, -11.941], [-7.491, -0.023, -11.94], [-2.542, 0.003, -11.939], [-0.066, 4.341, -11.935], [-3.774, 2.199, -11.91], [-6.31, 2.145, -11.911], [-1.244, 2.139, -11.911], [-10.051, 0.005, -10.554], [-8.829, 2.187, -10.56], [-0.014, 4.356, -10.54], [-7.539, -0.005, -10.544], [-5.032, 0.003, -10.534], [-2.522, 0.0, -10.533], [-3.776, 2.184, -10.536], [-6.295, 2.176, -10.534], [-1.256, 2.175, -10.535], [-10.076, -1.454, -10.034], [-8.803, 0.73, -10.035], [-7.557, 2.906, -10.028], [-11.325, 0.724, -10.025], [-3.776, 0.726, -10.018], [-5.035, 2.91, -10.016], [-6.294, 0.726, -10.016], [-1.261, 0.726, -10.014], [-2.516, 2.906, -10.014], [-10.074, -1.452, -8.49], [-7.557, 2.908, -8.486], [-8.809, 0.729, -8.49], [-5.036, 2.911, -8.478], [-3.778, 0.727, -8.478], [-6.292, 0.726, -8.48], [-11.325, 0.725, -8.485], [-1.26, 0.724, -8.478], [-2.518, 2.908, -8.476], [-8.814, -0.726, -7.971], [-7.553, 1.455, -7.967], [-10.07, 1.456, -7.97], [-2.518, 1.453, -7.964], [0.001, 1.453, -7.967], [-1.257, 3.632, -7.963], [-5.037, 1.456, -7.962], [-6.296, -0.726, -7.963], [-3.776, 3.635, -7.96], [-8.813, -0.727, -6.428], [-7.554, 1.455, -6.424], [-2.52, 1.454, -6.423], [-10.07, 1.454, -6.426], [-11.33, -0.726, -6.425], [-5.036, 1.453, -6.422], [-1.258, 3.635, -6.422], [-3.776, 3.633, -6.421], [-6.298, -0.727, -6.422], [-3.778, 2.18, -5.906], [-11.329, 2.182, -5.911], [-10.07, -0.0, -5.91], [-8.813, 2.181, -5.91], [-5.036, -0.001, -5.908], [-2.518, 0.001, -5.907], [-6.294, 2.182, -5.908], [-7.556, 0.002, -5.909], [-1.26, 2.181, -5.912], [-3.777, 2.178, -4.365], [-11.329, -2.176, -4.368], [-5.038, -0.001, -4.364], [-2.516, 0.0, -4.365], [-10.074, 0.001, -4.366], [-8.811, 2.179, -4.366], [-7.554, -0.001, -4.367], [-6.298, 2.18, -4.366], [-1.257, 2.181, -4.369], [-5.037, 2.905, -3.854], [-2.517, 2.906, -3.854], [-3.777, 0.725, -3.852], [-0.001, 2.912, -3.854], [-1.258, 0.729, -3.852], [-8.813, 0.726, -3.854], [-10.068, -1.453, -3.854], [-6.297, 0.728, -3.853], [-7.555, -1.453, -3.852], [-5.036, 2.907, -2.313], [-2.518, 2.907, -2.313], [-3.777, 0.727, -2.313], [0.0, 2.907, -2.313], [-1.259, 0.727, -2.313], [-8.812, 0.727, -2.313], [-10.071, -1.454, -2.313], [-6.294, 0.727, -2.313], [-7.553, -1.454, -2.313], [-3.777, -0.727, -1.799], [-1.259, 3.634, -1.799], [-2.518, 1.454, -1.799], [-10.071, 1.454, -1.799], [0.0, 1.454, -1.799], [-7.553, 1.454, -1.799], [-8.812, -0.727, -1.799], [-5.036, 1.454, -1.799], [-6.294, -0.727, -1.799], [-3.777, -0.727, -0.257], [-1.259, 3.634, -0.257], [-2.518, 1.454, -0.257], [-10.071, 1.454, -0.257], [0.0, 1.454, -0.257], [-7.553, 1.454, -0.257], [-8.812, -0.727, -0.257], [-5.036, 1.454, -0.257], [-6.294, -0.727, -0.257], [-2.518, 0.0, 0.257], [0.0, 4.361, 0.257], [-1.259, 2.18, 0.257], [-8.812, 2.18, 0.257], [-10.071, 0.0, 0.257], [-6.294, 2.18, 0.257], [-7.553, 0.0, 0.257], [-3.777, 2.18, 0.257], [-5.036, 0.0, 0.257], [-2.518, 0.0, 1.799], [0.0, 4.361, 1.799], [-1.259, 2.18, 1.799], [-8.812, 2.18, 1.799], [-10.071, 0.0, 1.799], [-6.294, 2.18, 1.799], [-7.553, 0.0, 1.799], [-3.777, 2.18, 1.799], [-5.036, 0.0, 1.799], [-1.259, 0.727, 2.313], [-10.071, -1.454, 2.313], [0.0, 2.907, 2.313], [-7.553, -1.454, 2.313], [-8.812, 0.727, 2.313], [-5.036, 2.907, 2.313], [-6.294, 0.727, 2.313], [-2.518, 2.907, 2.313], [-3.777, 0.727, 2.313], [-1.257, 0.724, 3.853], [-10.069, -1.454, 3.855], [-0.001, 2.906, 3.854], [-7.554, -1.456, 3.853], [-8.812, 0.725, 3.854], [-5.038, 2.908, 3.852], [-6.295, 0.727, 3.856], [-2.519, 2.904, 3.855], [-3.775, 0.724, 3.854], [-3.779, 3.631, 4.366], [-1.259, 3.632, 4.365], [-2.516, 1.45, 4.366], [0.001, 1.452, 4.362], [-5.034, 1.454, 4.361], [-8.81, -0.728, 4.365], [-7.555, 1.452, 4.367], [-6.297, -0.728, 4.364], [-10.071, 1.452, 4.363], [-3.778, -0.729, 5.908], [-1.259, 3.632, 5.908], [-11.327, -0.729, 5.905], [-2.517, 1.451, 5.908], [-8.81, -0.73, 5.907], [-5.038, 1.45, 5.904], [-7.554, 1.452, 5.909], [-6.297, -0.728, 5.907], [-10.069, 1.451, 5.907], [-3.778, 2.176, 6.418], [-2.519, -0.003, 6.42], [-11.327, -2.182, 6.42], [-5.039, -0.003, 6.422], [-6.295, 2.179, 6.42], [-8.812, 2.179, 6.422], [-1.256, 2.178, 6.42], [-10.068, -0.003, 6.422], [-7.554, -0.001, 6.422], [-2.521, -0.002, 7.959], [-3.773, 2.178, 7.96], [-11.329, 2.178, 7.963], [-1.258, 2.176, 7.961], [-5.037, -0.005, 7.964], [-10.071, -0.004, 7.966], [-6.295, 2.176, 7.963], [-8.813, 2.18, 7.965], [-7.554, 0.002, 7.964], [-2.515, 2.907, 8.476], [-1.259, 0.72, 8.477], [-3.78, 0.724, 8.477], [-5.032, 2.901, 8.474], [-0.002, 2.905, 8.477], [-10.067, -1.457, 8.484], [-6.298, 0.724, 8.483], [-8.816, 0.726, 8.481], [-7.551, 2.908, 8.475], [-2.52, 2.906, 10.013], [-3.775, 0.727, 10.013], [-1.257, 0.725, 10.014], [-5.028, 2.903, 10.012], [-0.007, 2.905, 10.016], [-8.819, 0.727, 10.022], [-7.547, -1.454, 10.018], [-10.066, -1.456, 10.029], [-6.298, 0.728, 10.026], [-2.515, 1.456, 10.53], [-5.039, 1.446, 10.534], [-11.325, -0.733, 10.537], [-3.772, 3.635, 10.53], [-1.266, 3.633, 10.53], [-6.276, -0.733, 10.533], [-8.794, -0.72, 10.546], [-10.088, 1.447, 10.538], [-7.571, 1.46, 10.546], [-2.517, 1.478, 11.905], [-5.053, 1.413, 11.908], [-11.32, -0.761, 11.911], [-8.746, -0.67, 11.941], [-3.755, 3.64, 11.935], [-6.22, -0.756, 11.928], [-10.139, 1.432, 11.935], [-1.276, 3.64, 11.937], [-7.618, 1.508, 11.942], [-2.517, 0.173, 13.177], [-0.098, 2.714, 13.191], [-4.925, 2.706, 13.191], [-9.099, 2.38, 13.249], [-7.181, 0.223, 13.271], [-2.504, 2.42, 14.863], [-0.195, 0.433, 14.885], [-4.802, 0.418, 14.884], [-9.305, 0.275, 14.923], [-7.026, 2.462, 14.928], [-2.497, 0.305, 16.347], [-0.245, 2.532, 16.37], [-4.758, 2.53, 16.363], [-9.302, 2.496, 16.408], [-7.037, 0.316, 16.408], [-7.042, 2.517, 17.934], [-4.759, 0.323, 17.907], [-0.243, 0.324, 17.92], [-9.302, 0.339, 17.938], [-2.499, 2.506, 17.903], [-7.037, 0.338, 19.447], [-4.752, 2.512, 19.428], [-0.242, 2.506, 19.458], [-9.316, 2.513, 19.466], [-2.496, 0.325, 19.438], [-7.028, 2.518, 20.96], [-4.768, 0.339, 20.953], [-0.238, 0.324, 20.993], [-9.31, 0.323, 20.99], [-2.494, 2.503, 20.976]]}}], "notes_on_the_results": {"notes": ["the search could add or remove atoms at the chemical potentials given, as if from a reservoir, and the interface energy includes what that gained; had the two crystals been their only source, with pure elements left over, the same cells would give −5.70 J/m², or less if those elements reacted in turn"]}, "run_times": ["structure search with the learned potential PET-MAD, 4 runs (147 to 292 atoms): 1,040 to 3,966 s each on 16 vCPUs (AMD EPYC).", "r²SCAN relaxation in our DFT code, 2 runs (147 to 261 atoms): 591 to 2,405 s each on 16 vCPUs (Intel Xeon).", "r²SCAN single point in our DFT code, 2 runs (147 to 261 atoms): 965 to 1,209 s each on 16 vCPUs (Intel Xeon)."]}